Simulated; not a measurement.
{"material": "amorphous Ti₀.₉Y₀.₁O₁.₉₅ on 4H-SiC", "family": "amorphous insulators on GaN and silicon carbide", "design": {"channel": "4H-SiC", "host": "Ti", "guest": "Y", "share": 0.1, "nitrogen": 0}, "what": "one periodic stack of amorphous Ti₀.₉Y₀.₁O₁.₉₅ and 4H-SiC(0001), with two interfaces", "formula": "Ti32Y4C120H24O82Si120", "method": "Quenched from the melt with the learned potential PET-MAD, and partly relaxed in r²SCAN with the channel's inner planes held. The barriers use this stack's line-up, HSE06 edges for the channel, and dielectric-dependent PBE0 edges for the vibrating glass. The channel is two mirrored halves, whose backs are capped with hydrogen and face each other across a gap.", "check_against_measurements": {"summary": "Barriers for holes were compared with 18 photoemission values from three groups, mostly of simple oxides on GaN. A change of insulator within one group's values was 0.63 eV off, against 1.03 eV for predicting no change, but among the metal oxides alone it was hardly better than predicting no change. Barriers for electrons failed the same check (1.6 eV off, no better than no change), and oxynitrides, the interface's own dipole and the other properties are unchecked.", "properties": {"barrier for holes": {"bar": "missed, with an error in a change of 0.63 eV, where 0.5 was allowed and predicting no change gives 1.03", "least_change_taken_as_resolved": "0.65 eV"}}, "failed": {"barrier for electrons": "an error in a change of 1.63 eV, against a bar of 0.50 and 1.60 for predicting no change"}}, "known_limit": "Against 12 measured cases on GaN and SiC, ten of this method's conduction edges were within about 0.8 eV, as often high as low. MgO's was about 3 eV too low, and that of an oxide of Al and Ti 1.5 eV too high. So a change in the barrier for electrons between insulators was no better than predicting none.", "caveats": ["By our own rule, a cell is partly crystallised if its cations' strongest Bragg peak is over half a perfect crystal's. Glassy ones have 0.15 to 0.4 of it, and some lie between.", "The hybrid's gaps of these glasses can miss those of real films by about 2 eV either way. Silica's is 9.9 eV against a measured 8.9 (Afanas'ev and Stesmans, 2000), and MgO's barriers on GaN are 2.3 eV for holes and 0.1 for electrons, against a measured 1.2 and 2.8 (Supardan and colleagues, 2019)."], "quench_ps": 13.8, "partly_crystallised": false, "strongest_bragg_peak_of_the_cations": 0.419, "barriers_ev": {"electrons": -0.381, "holes": 1.903}, "r2scan_gap_at_one_k_point_ev": 1.688, "largest_force_left_ev_angstrom": 0.076, "structure_from_learned_potential": {"lattice_angstrom": [[9.228, 5.328, 0.0], [-9.228, 5.328, 0.0], [0.0, 0.0, 45.467]], "sites_fractional": [["Si", 0.9973, 0.504, 0.602], ["Si", 0.1655, 0.8406, 0.6034], ["Si", 0.9986, 0.0036, 0.6029], ["Si", 0.1647, 0.3403, 0.6025], ["Si", 0.3329, 0.6701, 0.6029], ["Si", 0.3335, 0.1703, 0.6033], ["Si", 0.4948, 0.5037, 0.6034], ["Si", 0.6682, 0.8398, 0.6031], ["Si", 0.5002, 0.0059, 0.6055], ["Si", 0.6691, 0.3439, 0.6028], ["Si", 0.8346, 0.6734, 0.6016], ["Si", 0.8335, 0.1712, 0.6026], ["C", 0.1661, 0.6719, 0.59], ["C", 0.3347, 0.0034, 0.5897], ["C", 0.1655, 0.1712, 0.5899], ["C", 0.3315, 0.504, 0.5883], ["C", 0.5004, 0.8391, 0.5903], ["C", 0.4998, 0.3388, 0.5891], ["C", 0.6646, 0.6703, 0.5899], ["C", 0.8336, 0.0047, 0.5886], ["C", 0.666, 0.1719, 0.5904], ["C", 0.8341, 0.5066, 0.5879], ["C", 0.0003, 0.8394, 0.5883], ["C", 0.998, 0.3374, 0.5884], ["Si", 0.1666, 0.6677, 0.5478], ["Si", 0.334, 0.0004, 0.5479], ["Si", 0.1664, 0.1674, 0.5479], ["Si", 0.3331, 0.5004, 0.5472], ["Si", 0.5001, 0.8347, 0.548], ["Si", 0.4999, 0.3343, 0.5477], ["Si", 0.6659, 0.667, 0.5477], ["Si", 0.8335, 0.0008, 0.5473], ["Si", 0.666, 0.1672, 0.5481], ["Si", 0.8334, 0.5009, 0.547], ["Si", 0.0003, 0.8346, 0.5472], ["Si", 0.9996, 0.3338, 0.5472], ["C", 0.1667, 0.5, 0.5336], ["C", 0.3333, 0.8333, 0.5336], ["C", 0.1667, 1.0, 0.5336], ["C", 0.3333, 0.3333, 0.5336], ["C", 0.5, 0.6667, 0.5336], ["C", 0.5, 0.1667, 0.5336], ["C", 0.6667, 0.5, 0.5336], ["C", 0.8333, 0.8333, 0.5336], ["C", 0.6667, 1.0, 0.5336], ["C", 0.8333, 0.3333, 0.5336], ["C", 0.0, 0.6667, 0.5336], ["C", 0.0, 0.1667, 0.5336], ["Si", 0.1667, 0.5, 0.492], ["Si", 0.3333, 0.8333, 0.492], ["Si", 0.1667, 1.0, 0.492], ["Si", 0.3333, 0.3333, 0.492], ["Si", 0.5, 0.6667, 0.492], ["Si", 0.5, 0.1667, 0.492], ["Si", 0.6667, 0.5, 0.492], ["Si", 0.8333, 0.8333, 0.492], ["Si", 0.6667, 1.0, 0.492], ["Si", 0.8333, 0.3333, 0.492], ["Si", 0.0, 0.6667, 0.492], ["Si", 0.0, 0.1667, 0.492], ["C", 0.1667, 0.6667, 0.4781], ["C", 0.3333, 0.0, 0.4781], ["C", 0.1667, 0.1667, 0.4781], ["C", 0.3333, 0.5, 0.4781], ["C", 0.5, 0.8333, 0.4781], ["C", 0.5, 0.3333, 0.4781], ["C", 0.6667, 0.6667, 0.4781], ["C", 0.8333, 0.0, 0.4781], ["C", 0.6667, 0.1667, 0.4781], ["C", 0.8333, 0.5, 0.4781], ["C", 0.0, 0.8333, 0.4781], ["C", 0.0, 0.3333, 0.4781], ["Si", 0.1667, 0.6667, 0.4366], ["Si", 0.3333, 0.0, 0.4366], ["Si", 0.1667, 0.1667, 0.4366], ["Si", 0.3333, 0.5, 0.4366], ["Si", 0.5, 0.8333, 0.4366], ["Si", 0.5, 0.3333, 0.4366], ["Si", 0.6667, 0.6667, 0.4366], ["Si", 0.8333, 0.0, 0.4366], ["Si", 0.6667, 0.1667, 0.4366], ["Si", 0.8333, 0.5, 0.4366], ["Si", 0.0, 0.8333, 0.4366], ["Si", 0.0, 0.3333, 0.4366], ["C", 1.0, 0.5, 0.4229], ["C", 0.1667, 0.8333, 0.4229], ["C", 0.0, 0.0, 0.4229], ["C", 0.1667, 0.3333, 0.4229], ["C", 0.3333, 0.6667, 0.4229], ["C", 0.3333, 0.1667, 0.4229], ["C", 0.5, 0.5, 0.4229], ["C", 0.6667, 0.8333, 0.4229], ["C", 0.5, 1.0, 0.4229], ["C", 0.6667, 0.3333, 0.4229], ["C", 0.8333, 0.6667, 0.4229], ["C", 0.8333, 0.1667, 0.4229], ["Si", 1.0, 0.5, 0.3812], ["Si", 0.1667, 0.8333, 0.3812], ["Si", 0.0, 0.0, 0.3812], ["Si", 0.1667, 0.3333, 0.3812], ["Si", 0.3333, 0.6667, 0.3812], ["Si", 0.3333, 0.1667, 0.3812], ["Si", 0.5, 0.5, 0.3812], ["Si", 0.6667, 0.8333, 0.3812], ["Si", 0.5, 1.0, 0.3812], ["Si", 0.6667, 0.3333, 0.3812], ["Si", 0.8333, 0.6667, 0.3812], ["Si", 0.8333, 0.1667, 0.3812], ["C", 0.1667, 0.6667, 0.3673], ["C", 0.3333, 0.0, 0.3673], ["C", 0.1667, 0.1667, 0.3673], ["C", 0.3333, 0.5, 0.3673], ["C", 0.5, 0.8333, 0.3673], ["C", 0.5, 0.3333, 0.3673], ["C", 0.6667, 0.6667, 0.3673], ["C", 0.8333, 0.0, 0.3673], ["C", 0.6667, 0.1667, 0.3673], ["C", 0.8333, 0.5, 0.3673], ["C", 0.0, 0.8333, 0.3673], ["C", 0.0, 0.3333, 0.3673], ["H", 0.1667, 0.6667, 0.3438], ["H", 0.3333, 0.0, 0.3438], ["H", 0.1667, 0.1667, 0.3438], ["H", 0.3333, 0.5, 0.3438], ["H", 0.5, 0.8333, 0.3438], ["H", 0.5, 0.3333, 0.3438], ["H", 0.6667, 0.6667, 0.3438], ["H", 0.8333, 0.0, 0.3438], ["H", 0.6667, 0.1667, 0.3438], ["H", 0.8333, 0.5, 0.3438], ["H", 0.0, 0.8333, 0.3438], ["H", 0.0, 0.3333, 0.3438], ["Si", 0.0035, 0.4995, 0.0003], ["Si", 0.1623, 0.8298, 0.9994], ["Si", 0.0034, 0.0005, 0.9996], ["Si", 0.167, 0.3313, 0.0004], ["Si", 0.3317, 0.6684, 0.0005], ["Si", 0.3321, 0.168, 0.9992], ["Si", 0.5018, 0.5008, 0.0006], ["Si", 0.6623, 0.8297, 0.0003], ["Si", 0.5033, 1.0, 0.9997], ["Si", 0.667, 0.3285, 0.9991], ["Si", 0.8328, 0.6697, 0.9998], ["Si", 0.8353, 0.1683, 0.0001], ["C", 0.1659, 0.6672, 0.0146], ["C", 0.333, 0.9991, 0.012], ["C", 0.1666, 0.166, 0.0144], ["C", 0.3332, 0.5005, 0.0133], ["C", 0.4988, 0.833, 0.0145], ["C", 0.501, 0.3323, 0.0132], ["C", 0.6671, 0.6667, 0.0147], ["C", 0.8337, 0.9988, 0.0124], ["C", 0.6678, 0.1651, 0.0144], ["C", 0.8338, 0.5004, 0.0121], ["C", 0.9996, 0.8337, 0.014], ["C", 0.0013, 0.333, 0.0144], ["Si", 0.1665, 0.6669, 0.0556], ["Si", 0.3332, 0.9998, 0.0546], ["Si", 0.1665, 0.1664, 0.0555], ["Si", 0.3332, 0.5001, 0.0552], ["Si", 0.4998, 0.8334, 0.0555], ["Si", 0.5002, 0.3329, 0.0549], ["Si", 0.667, 0.6668, 0.0556], ["Si", 0.8335, 0.9998, 0.0548], ["Si", 0.6668, 0.1663, 0.0554], ["Si", 0.8332, 0.5001, 0.0547], ["Si", 0.9999, 0.8335, 0.0553], ["Si", 0.0002, 0.3332, 0.0555], ["C", 0.1667, 0.5, 0.0691], ["C", 0.3333, 0.8333, 0.0691], ["C", 0.1667, 1.0, 0.0691], ["C", 0.3333, 0.3333, 0.0691], ["C", 0.5, 0.6667, 0.0691], ["C", 0.5, 0.1667, 0.0691], ["C", 0.6667, 0.5, 0.0691], ["C", 0.8333, 0.8333, 0.0691], ["C", 0.6667, 1.0, 0.0691], ["C", 0.8333, 0.3333, 0.0691], ["C", 0.0, 0.6667, 0.0691], ["C", 0.0, 0.1667, 0.0691], ["Si", 0.1667, 0.5, 0.1108], ["Si", 0.3333, 0.8333, 0.1108], ["Si", 0.1667, 1.0, 0.1108], ["Si", 0.3333, 0.3333, 0.1108], ["Si", 0.5, 0.6667, 0.1108], ["Si", 0.5, 0.1667, 0.1108], ["Si", 0.6667, 0.5, 0.1108], ["Si", 0.8333, 0.8333, 0.1108], ["Si", 0.6667, 1.0, 0.1108], ["Si", 0.8333, 0.3333, 0.1108], ["Si", 0.0, 0.6667, 0.1108], ["Si", 0.0, 0.1667, 0.1108], ["C", 0.1667, 0.6667, 0.1246], ["C", 0.3333, 0.0, 0.1246], ["C", 0.1667, 0.1667, 0.1246], ["C", 0.3333, 0.5, 0.1246], ["C", 0.5, 0.8333, 0.1246], ["C", 0.5, 0.3333, 0.1246], ["C", 0.6667, 0.6667, 0.1246], ["C", 0.8333, 0.0, 0.1246], ["C", 0.6667, 0.1667, 0.1246], ["C", 0.8333, 0.5, 0.1246], ["C", 0.0, 0.8333, 0.1246], ["C", 0.0, 0.3333, 0.1246], ["Si", 0.1667, 0.6667, 0.1661], ["Si", 0.3333, 0.0, 0.1661], ["Si", 0.1667, 0.1667, 0.1661], ["Si", 0.3333, 0.5, 0.1661], ["Si", 0.5, 0.8333, 0.1661], ["Si", 0.5, 0.3333, 0.1661], ["Si", 0.6667, 0.6667, 0.1661], ["Si", 0.8333, 0.0, 0.1661], ["Si", 0.6667, 0.1667, 0.1661], ["Si", 0.8333, 0.5, 0.1661], ["Si", 0.0, 0.8333, 0.1661], ["Si", 0.0, 0.3333, 0.1661], ["C", 1.0, 0.5, 0.1799], ["C", 0.1667, 0.8333, 0.1799], ["C", 0.0, 0.0, 0.1799], ["C", 0.1667, 0.3333, 0.1799], ["C", 0.3333, 0.6667, 0.1799], ["C", 0.3333, 0.1667, 0.1799], ["C", 0.5, 0.5, 0.1799], ["C", 0.6667, 0.8333, 0.1799], ["C", 0.5, 1.0, 0.1799], ["C", 0.6667, 0.3333, 0.1799], ["C", 0.8333, 0.6667, 0.1799], ["C", 0.8333, 0.1667, 0.1799], ["Si", 1.0, 0.5, 0.2215], ["Si", 0.1667, 0.8333, 0.2215], ["Si", 0.0, 0.0, 0.2215], ["Si", 0.1667, 0.3333, 0.2215], ["Si", 0.3333, 0.6667, 0.2215], ["Si", 0.3333, 0.1667, 0.2215], ["Si", 0.5, 0.5, 0.2215], ["Si", 0.6667, 0.8333, 0.2215], ["Si", 0.5, 1.0, 0.2215], ["Si", 0.6667, 0.3333, 0.2215], ["Si", 0.8333, 0.6667, 0.2215], ["Si", 0.8333, 0.1667, 0.2215], ["C", 0.1667, 0.6667, 0.2354], ["C", 0.3333, 0.0, 0.2354], ["C", 0.1667, 0.1667, 0.2354], ["C", 0.3333, 0.5, 0.2354], ["C", 0.5, 0.8333, 0.2354], ["C", 0.5, 0.3333, 0.2354], ["C", 0.6667, 0.6667, 0.2354], ["C", 0.8333, 0.0, 0.2354], ["C", 0.6667, 0.1667, 0.2354], ["C", 0.8333, 0.5, 0.2354], ["C", 0.0, 0.8333, 0.2354], ["C", 0.0, 0.3333, 0.2354], ["H", 0.1667, 0.6667, 0.2589], ["H", 0.3333, 0.0, 0.2589], ["H", 0.1667, 0.1667, 0.2589], ["H", 0.3333, 0.5, 0.2589], ["H", 0.5, 0.8333, 0.2589], ["H", 0.5, 0.3333, 0.2589], ["H", 0.6667, 0.6667, 0.2589], ["H", 0.8333, 0.0, 0.2589], ["H", 0.6667, 0.1667, 0.2589], ["H", 0.8333, 0.5, 0.2589], ["H", 0.0, 0.8333, 0.2589], ["H", 0.0, 0.3333, 0.2589], ["O", 0.845, 0.1704, 0.639], ["O", 0.6819, 0.3722, 0.6383], ["O", 0.3997, 0.9028, 0.7073], ["Ti", 0.6909, 0.1574, 0.7738], ["O", 0.5316, 0.0363, 0.8282], ["Ti", 0.1978, 0.1807, 0.9341], ["O", 0.6372, 0.809, 0.9649], ["O", 0.3222, 0.1505, 0.7704], ["Ti", 0.161, 0.6649, 0.9363], ["O", 0.5916, 0.6469, 0.8095], ["O", 0.8432, 0.2899, 0.9158], ["O", 0.8294, 0.6912, 0.9636], ["Ti", 0.645, 0.6443, 0.9389], ["O", 0.1595, 0.3176, 0.9644], ["Ti", 0.8032, 0.9394, 0.7285], ["O", 0.8797, 0.9123, 0.6921], ["Ti", 0.1856, 0.3201, 0.8306], ["O", 0.6408, 0.5106, 0.9142], ["Ti", 0.3559, 0.8713, 0.8329], ["O", 0.8735, 0.4007, 0.6886], ["Ti", 0.54, 0.0336, 0.6823], ["O", 0.7706, 0.287, 0.7445], ["O", 0.8227, 0.9192, 0.8182], ["O", 0.8482, 0.6821, 0.6376], ["O", 0.3432, 0.2637, 0.9047], ["O", 0.3257, 0.6852, 0.9646], ["O", 0.5306, 0.0096, 0.7615], ["Ti", 0.9501, 0.6269, 0.7705], ["O", 0.3607, 0.461, 0.8496], ["O", 0.8439, 0.1839, 0.9641], ["O", 0.5328, 0.7022, 0.9158], ["O", 0.1426, 0.2105, 0.7356], ["O", 0.0507, 0.5414, 0.7865], ["O", 0.158, 0.3617, 0.6383], ["Ti", 0.4516, 0.7709, 0.7235], ["Ti", 0.2779, 0.2871, 0.7655], ["Ti", 0.5601, 0.3495, 0.8918], ["O", 0.9834, 0.1878, 0.684], ["O", 0.5151, 0.5129, 0.9651], ["O", 0.9853, 0.993, 0.6396], ["Ti", 0.0046, 0.3593, 0.6654], ["O", 0.1346, 0.8073, 0.9636], ["Y", 0.9379, 0.4131, 0.8736], ["O", 0.3119, 0.3491, 0.6865], ["O", 0.0633, 0.2194, 0.9164], ["O", 0.7912, 0.5375, 0.7444], ["Ti", 0.4909, 0.6445, 0.8413], ["Ti", 0.7994, 0.7462, 0.8306], ["O", 0.1335, 0.9997, 0.9109], ["Ti", 0.1493, 0.1871, 0.6973], ["O", 0.0781, 0.7792, 0.753], ["Ti", 0.2671, 0.1161, 0.8747], ["O", 0.7576, 0.2052, 0.854], ["O", 0.3353, 0.6611, 0.6387], ["Ti", 0.2395, 0.6003, 0.7888], ["Ti", 0.0117, 0.3286, 0.9374], ["O", 0.6685, 0.6971, 0.8632], ["O", 0.6413, 0.9788, 0.9165], ["Ti", 0.9855, 0.8456, 0.9359], ["Y", 0.4912, 0.3304, 0.667], ["O", 0.8415, 0.6619, 0.7987], ["Ti", 0.0446, 0.8764, 0.6676], ["Y", 0.6479, 0.6156, 0.7641], ["O", 0.0264, 0.4992, 0.9647], ["Y", 0.3019, 0.9535, 0.7547], ["O", 0.088, 0.639, 0.8582], ["Ti", 0.6976, 0.8623, 0.8908], ["O", 0.507, 0.0128, 0.6422], ["O", 0.8836, 0.8932, 0.7585], ["O", 0.095, 0.1754, 0.7962], ["O", 0.7135, 0.4096, 0.8641], ["O", 0.0245, 0.71, 0.9143], ["O", 0.8268, 0.0165, 0.8713], ["O", 0.1547, 0.8544, 0.639], ["O", 0.3494, 0.6912, 0.8237], ["O", 0.4472, 0.4351, 0.7534], ["Ti", 0.6202, 0.2452, 0.8369], ["O", 0.2664, 0.9362, 0.8626], ["O", 0.6225, 0.7873, 0.7389], ["O", 0.6675, 0.3028, 0.9639], ["O", 0.2681, 0.8591, 0.8005], ["O", 0.9528, 0.8023, 0.855], ["O", 0.1713, 0.0262, 0.6917], ["O", 0.6621, 0.2884, 0.7994], ["O", 0.3235, 0.7948, 0.917], ["O", 0.6839, 0.9945, 0.6927], ["O", 0.7965, 0.1187, 0.803], ["O", 0.4742, 0.5011, 0.6395], ["O", 0.3244, 0.6912, 0.7537], ["O", 0.162, 0.156, 0.8525], ["Ti", 0.4893, 0.8292, 0.9371], ["Ti", 0.8494, 0.548, 0.664], ["O", 0.8323, 0.0919, 0.7512], ["O", 0.1079, 0.5001, 0.9138], ["O", 0.1555, 0.4855, 0.685], ["O", 0.5228, 0.9997, 0.9636], ["O", 0.5597, 0.8515, 0.8581], ["Ti", 0.9139, 0.0472, 0.7853], ["Ti", 0.3265, 0.5265, 0.6651], ["Ti", 0.6752, 0.1732, 0.9368], ["O", 0.0206, 0.9991, 0.9631], ["O", 0.6886, 0.8626, 0.639], ["O", 0.4333, 0.6516, 0.695], ["O", 0.3383, 0.1716, 0.6384], ["O", 0.5705, 0.2078, 0.6972], ["O", 0.8201, 0.8195, 0.9172], ["Ti", 0.7195, 0.0267, 0.8404], ["O", 0.0578, 0.3539, 0.8441], ["O", 0.9801, 0.4939, 0.6382], ["O", 0.3173, 0.1749, 0.9637], ["O", 0.6967, 0.499, 0.6893], ["Ti", 0.8248, 0.0021, 0.6628], ["Ti", 0.0851, 0.7805, 0.8749], ["Ti", 0.74, 0.3801, 0.716], ["O", 0.5653, 0.2045, 0.9103], ["O", 0.2568, 0.4396, 0.793], ["O", 0.4499, 0.2265, 0.8565], ["O", 0.9844, 0.7051, 0.6853]]}, "structure_after_r2scan": {"lattice_angstrom": [[9.228, 5.328, 0.0], [-9.228, 5.328, 0.0], [0.0, 0.0, 45.467]], "sites_fractional": [["Si", 0.997, 0.5015, 0.602], ["Si", 0.1654, 0.8384, 0.6029], ["Si", 0.998, 0.001, 0.6024], ["Si", 0.1647, 0.3381, 0.6021], ["Si", 0.3329, 0.6679, 0.6028], ["Si", 0.3331, 0.1679, 0.6031], ["Si", 0.4947, 0.5012, 0.6032], ["Si", 0.6678, 0.8377, 0.6027], ["Si", 0.4993, 0.0031, 0.6051], ["Si", 0.669, 0.3418, 0.6026], ["Si", 0.8347, 0.6711, 0.6017], ["Si", 0.8335, 0.1686, 0.6024], ["C", 0.166, 0.6698, 0.59], ["C", 0.3342, 0.0014, 0.5894], ["C", 0.1653, 0.1693, 0.5898], ["C", 0.3316, 0.5021, 0.5882], ["C", 0.4999, 0.8369, 0.5901], ["C", 0.4996, 0.3367, 0.5891], ["C", 0.6647, 0.6684, 0.59], ["C", 0.8332, 0.0027, 0.5884], ["C", 0.6659, 0.1699, 0.5905], ["C", 0.8342, 0.5048, 0.5879], ["C", 0.9998, 0.837, 0.5882], ["C", 0.9978, 0.3354, 0.5884], ["Si", 0.1665, 0.6672, 0.5478], ["Si", 0.3339, 0.0, 0.5478], ["Si", 0.1663, 0.167, 0.5478], ["Si", 0.3331, 0.5001, 0.5472], ["Si", 0.4999, 0.8342, 0.5479], ["Si", 0.4999, 0.334, 0.5477], ["Si", 0.666, 0.6666, 0.5477], ["Si", 0.8335, 0.0005, 0.5472], ["Si", 0.666, 0.1669, 0.548], ["Si", 0.8334, 0.5007, 0.547], ["Si", 0.0001, 0.834, 0.5471], ["Si", 0.9994, 0.3334, 0.5471], ["C", 0.1667, 0.5, 0.5336], ["C", 0.3333, 0.8333, 0.5336], ["C", 0.1667, 1.0, 0.5336], ["C", 0.3333, 0.3333, 0.5336], ["C", 0.5, 0.6667, 0.5336], ["C", 0.5, 0.1667, 0.5336], ["C", 0.6667, 0.5, 0.5336], ["C", 0.8333, 0.8333, 0.5336], ["C", 0.6667, 1.0, 0.5336], ["C", 0.8333, 0.3333, 0.5336], ["C", 0.0, 0.6667, 0.5336], ["C", 0.0, 0.1667, 0.5336], ["Si", 0.1667, 0.5, 0.492], ["Si", 0.3333, 0.8333, 0.492], ["Si", 0.1667, 1.0, 0.492], ["Si", 0.3333, 0.3333, 0.492], ["Si", 0.5, 0.6667, 0.492], ["Si", 0.5, 0.1667, 0.492], ["Si", 0.6667, 0.5, 0.492], ["Si", 0.8333, 0.8333, 0.492], ["Si", 0.6667, 1.0, 0.492], ["Si", 0.8333, 0.3333, 0.492], ["Si", 0.0, 0.6667, 0.492], ["Si", 0.0, 0.1667, 0.492], ["C", 0.1667, 0.6667, 0.4781], ["C", 0.3333, 0.0, 0.4781], ["C", 0.1667, 0.1667, 0.4781], ["C", 0.3333, 0.5, 0.4781], ["C", 0.5, 0.8333, 0.4781], ["C", 0.5, 0.3333, 0.4781], ["C", 0.6667, 0.6667, 0.4781], ["C", 0.8333, 0.0, 0.4781], ["C", 0.6667, 0.1667, 0.4781], ["C", 0.8333, 0.5, 0.4781], ["C", 0.0, 0.8333, 0.4781], ["C", 0.0, 0.3333, 0.4781], ["Si", 0.1667, 0.6667, 0.4366], ["Si", 0.3333, 0.0, 0.4366], ["Si", 0.1667, 0.1667, 0.4366], ["Si", 0.3333, 0.5, 0.4366], ["Si", 0.5, 0.8333, 0.4366], ["Si", 0.5, 0.3333, 0.4366], ["Si", 0.6667, 0.6667, 0.4366], ["Si", 0.8333, 0.0, 0.4366], ["Si", 0.6667, 0.1667, 0.4366], ["Si", 0.8333, 0.5, 0.4366], ["Si", 0.0, 0.8333, 0.4366], ["Si", 0.0, 0.3333, 0.4366], ["C", 1.0, 0.5, 0.4229], ["C", 0.1667, 0.8333, 0.4229], ["C", 0.0, 0.0, 0.4229], ["C", 0.1667, 0.3333, 0.4229], ["C", 0.3333, 0.6667, 0.4229], ["C", 0.3333, 0.1667, 0.4229], ["C", 0.5, 0.5, 0.4229], ["C", 0.6667, 0.8333, 0.4229], ["C", 0.5, 1.0, 0.4229], ["C", 0.6667, 0.3333, 0.4229], ["C", 0.8333, 0.6667, 0.4229], ["C", 0.8333, 0.1667, 0.4229], ["Si", 1.0, 0.5, 0.3812], ["Si", 0.1667, 0.8333, 0.3812], ["Si", 0.0, 0.0, 0.3812], ["Si", 0.1667, 0.3333, 0.3812], ["Si", 0.3333, 0.6667, 0.3812], ["Si", 0.3333, 0.1667, 0.3812], ["Si", 0.5, 0.5, 0.3812], ["Si", 0.6667, 0.8333, 0.3812], ["Si", 0.5, 1.0, 0.3812], ["Si", 0.6667, 0.3333, 0.3812], ["Si", 0.8333, 0.6667, 0.3812], ["Si", 0.8333, 0.1667, 0.3812], ["C", 0.1667, 0.6667, 0.3673], ["C", 0.3333, 0.0, 0.3673], ["C", 0.1667, 0.1667, 0.3673], ["C", 0.3333, 0.5, 0.3673], ["C", 0.5, 0.8333, 0.3673], ["C", 0.5, 0.3333, 0.3673], ["C", 0.6667, 0.6667, 0.3673], ["C", 0.8333, 0.0, 0.3673], ["C", 0.6667, 0.1667, 0.3673], ["C", 0.8333, 0.5, 0.3673], ["C", 0.0, 0.8333, 0.3673], ["C", 0.0, 0.3333, 0.3673], ["H", 0.1667, 0.6667, 0.3438], ["H", 0.3333, 0.0, 0.3438], ["H", 0.1667, 0.1667, 0.3438], ["H", 0.3333, 0.5, 0.3438], ["H", 0.5, 0.8333, 0.3438], ["H", 0.5, 0.3333, 0.3438], ["H", 0.6667, 0.6667, 0.3438], ["H", 0.8333, 0.0, 0.3438], ["H", 0.6667, 0.1667, 0.3438], ["H", 0.8333, 0.5, 0.3438], ["H", 0.0, 0.8333, 0.3438], ["H", 0.0, 0.3333, 0.3438], ["Si", 0.0038, 0.4966, 0.0004], ["Si", 0.162, 0.8265, 0.9994], ["Si", 0.0036, 0.9976, 0.9995], ["Si", 0.167, 0.3283, 0.0006], ["Si", 0.3318, 0.6655, 0.0008], ["Si", 0.3324, 0.1655, 0.9992], ["Si", 0.5017, 0.4977, 0.0007], ["Si", 0.6621, 0.8262, 0.0001], ["Si", 0.5037, 0.997, 0.9997], ["Si", 0.667, 0.3259, 0.9992], ["Si", 0.8325, 0.666, 0.0], ["Si", 0.8356, 0.1654, 0.0004], ["C", 0.1661, 0.6646, 0.0145], ["C", 0.3332, 0.9965, 0.0116], ["C", 0.1668, 0.1633, 0.0143], ["C", 0.3334, 0.4979, 0.0132], ["C", 0.4992, 0.8307, 0.0144], ["C", 0.5012, 0.3298, 0.0131], ["C", 0.6671, 0.6639, 0.0146], ["C", 0.8337, 0.9959, 0.0122], ["C", 0.6678, 0.1627, 0.0143], ["C", 0.8339, 0.4975, 0.012], ["C", 0.9996, 0.8309, 0.0139], ["C", 0.0014, 0.3303, 0.0144], ["Si", 0.1665, 0.6665, 0.0556], ["Si", 0.3332, 0.9992, 0.0545], ["Si", 0.1664, 0.1658, 0.0554], ["Si", 0.3332, 0.4996, 0.0552], ["Si", 0.4998, 0.833, 0.0555], ["Si", 0.5002, 0.3324, 0.055], ["Si", 0.6669, 0.6663, 0.0556], ["Si", 0.8335, 0.9991, 0.0548], ["Si", 0.6667, 0.1658, 0.0554], ["Si", 0.8332, 0.4995, 0.0547], ["Si", 0.9998, 0.833, 0.0553], ["Si", 0.0002, 0.3328, 0.0556], ["C", 0.1667, 0.5, 0.0691], ["C", 0.3333, 0.8333, 0.0691], ["C", 0.1667, 1.0, 0.0691], ["C", 0.3333, 0.3333, 0.0691], ["C", 0.5, 0.6667, 0.0691], ["C", 0.5, 0.1667, 0.0691], ["C", 0.6667, 0.5, 0.0691], ["C", 0.8333, 0.8333, 0.0691], ["C", 0.6667, 1.0, 0.0691], ["C", 0.8333, 0.3333, 0.0691], ["C", 0.0, 0.6667, 0.0691], ["C", 0.0, 0.1667, 0.0691], ["Si", 0.1667, 0.5, 0.1108], ["Si", 0.3333, 0.8333, 0.1108], ["Si", 0.1667, 1.0, 0.1108], ["Si", 0.3333, 0.3333, 0.1108], ["Si", 0.5, 0.6667, 0.1108], ["Si", 0.5, 0.1667, 0.1108], ["Si", 0.6667, 0.5, 0.1108], ["Si", 0.8333, 0.8333, 0.1108], ["Si", 0.6667, 1.0, 0.1108], ["Si", 0.8333, 0.3333, 0.1108], ["Si", 0.0, 0.6667, 0.1108], ["Si", 0.0, 0.1667, 0.1108], ["C", 0.1667, 0.6667, 0.1246], ["C", 0.3333, 0.0, 0.1246], ["C", 0.1667, 0.1667, 0.1246], ["C", 0.3333, 0.5, 0.1246], ["C", 0.5, 0.8333, 0.1246], ["C", 0.5, 0.3333, 0.1246], ["C", 0.6667, 0.6667, 0.1246], ["C", 0.8333, 0.0, 0.1246], ["C", 0.6667, 0.1667, 0.1246], ["C", 0.8333, 0.5, 0.1246], ["C", 0.0, 0.8333, 0.1246], ["C", 0.0, 0.3333, 0.1246], ["Si", 0.1667, 0.6667, 0.1661], ["Si", 0.3333, 0.0, 0.1661], ["Si", 0.1667, 0.1667, 0.1661], ["Si", 0.3333, 0.5, 0.1661], ["Si", 0.5, 0.8333, 0.1661], ["Si", 0.5, 0.3333, 0.1661], ["Si", 0.6667, 0.6667, 0.1661], ["Si", 0.8333, 0.0, 0.1661], ["Si", 0.6667, 0.1667, 0.1661], ["Si", 0.8333, 0.5, 0.1661], ["Si", 0.0, 0.8333, 0.1661], ["Si", 0.0, 0.3333, 0.1661], ["C", 1.0, 0.5, 0.1799], ["C", 0.1667, 0.8333, 0.1799], ["C", 0.0, 0.0, 0.1799], ["C", 0.1667, 0.3333, 0.1799], ["C", 0.3333, 0.6667, 0.1799], ["C", 0.3333, 0.1667, 0.1799], ["C", 0.5, 0.5, 0.1799], ["C", 0.6667, 0.8333, 0.1799], ["C", 0.5, 1.0, 0.1799], ["C", 0.6667, 0.3333, 0.1799], ["C", 0.8333, 0.6667, 0.1799], ["C", 0.8333, 0.1667, 0.1799], ["Si", 1.0, 0.5, 0.2215], ["Si", 0.1667, 0.8333, 0.2215], ["Si", 0.0, 0.0, 0.2215], ["Si", 0.1667, 0.3333, 0.2215], ["Si", 0.3333, 0.6667, 0.2215], ["Si", 0.3333, 0.1667, 0.2215], ["Si", 0.5, 0.5, 0.2215], ["Si", 0.6667, 0.8333, 0.2215], ["Si", 0.5, 1.0, 0.2215], ["Si", 0.6667, 0.3333, 0.2215], ["Si", 0.8333, 0.6667, 0.2215], ["Si", 0.8333, 0.1667, 0.2215], ["C", 0.1667, 0.6667, 0.2354], ["C", 0.3333, 0.0, 0.2354], ["C", 0.1667, 0.1667, 0.2354], ["C", 0.3333, 0.5, 0.2354], ["C", 0.5, 0.8333, 0.2354], ["C", 0.5, 0.3333, 0.2354], ["C", 0.6667, 0.6667, 0.2354], ["C", 0.8333, 0.0, 0.2354], ["C", 0.6667, 0.1667, 0.2354], ["C", 0.8333, 0.5, 0.2354], ["C", 0.0, 0.8333, 0.2354], ["C", 0.0, 0.3333, 0.2354], ["H", 0.1667, 0.6667, 0.2589], ["H", 0.3333, 0.0, 0.2589], ["H", 0.1667, 0.1667, 0.2589], ["H", 0.3333, 0.5, 0.2589], ["H", 0.5, 0.8333, 0.2589], ["H", 0.5, 0.3333, 0.2589], ["H", 0.6667, 0.6667, 0.2589], ["H", 0.8333, 0.0, 0.2589], ["H", 0.6667, 0.1667, 0.2589], ["H", 0.8333, 0.5, 0.2589], ["H", 0.0, 0.8333, 0.2589], ["H", 0.0, 0.3333, 0.2589], ["O", 0.8467, 0.166, 0.6389], ["O", 0.6821, 0.3701, 0.6382], ["O", 0.3979, 0.8875, 0.7082], ["Ti", 0.6936, 0.1387, 0.7736], ["O", 0.5334, 0.0154, 0.8286], ["Ti", 0.1958, 0.1704, 0.9345], ["O", 0.6365, 0.8014, 0.9646], ["O", 0.3211, 0.1263, 0.7696], ["Ti", 0.1632, 0.6571, 0.9369], ["O", 0.5927, 0.6278, 0.8092], ["O", 0.844, 0.2815, 0.9158], ["O", 0.8289, 0.6842, 0.9635], ["Ti", 0.6462, 0.6335, 0.9391], ["O", 0.1592, 0.3124, 0.9645], ["Ti", 0.8088, 0.9214, 0.7288], ["O", 0.8761, 0.9008, 0.6913], ["Ti", 0.1897, 0.3014, 0.8307], ["O", 0.6386, 0.4984, 0.9139], ["Ti", 0.3592, 0.8503, 0.8344], ["O", 0.8718, 0.3892, 0.6883], ["Ti", 0.5331, 0.0188, 0.682], ["O", 0.7621, 0.2611, 0.7432], ["O", 0.8226, 0.8985, 0.8172], ["O", 0.8493, 0.678, 0.6379], ["O", 0.3428, 0.2494, 0.9044], ["O", 0.3265, 0.6803, 0.9647], ["O", 0.5342, 0.9858, 0.7619], ["Ti", 0.952, 0.6045, 0.7712], ["O", 0.3673, 0.4372, 0.849], ["O", 0.8438, 0.179, 0.9642], ["O", 0.5343, 0.693, 0.9156], ["O", 0.148, 0.2012, 0.7357], ["O", 0.0537, 0.5193, 0.7866], ["O", 0.1586, 0.3581, 0.6381], ["Ti", 0.4574, 0.7606, 0.7241], ["Ti", 0.2813, 0.2669, 0.7656], ["Ti", 0.5597, 0.3358, 0.8918], ["O", 0.9847, 0.1805, 0.6839], ["O", 0.5146, 0.5058, 0.9649], ["O", 0.9824, 0.9871, 0.6391], ["Ti", 0.0061, 0.3533, 0.6651], ["O", 0.1334, 0.8011, 0.9633], ["Y", 0.9389, 0.3946, 0.8737], ["O", 0.3144, 0.3444, 0.686], ["O", 0.0649, 0.2132, 0.9162], ["O", 0.7945, 0.5171, 0.7449], ["Ti", 0.4953, 0.6231, 0.8417], ["Ti", 0.8009, 0.7274, 0.8307], ["O", 0.1341, 0.9899, 0.9115], ["Ti", 0.1517, 0.1828, 0.6969], ["O", 0.0795, 0.7562, 0.7535], ["Ti", 0.2682, 0.0995, 0.8755], ["O", 0.7604, 0.1884, 0.8535], ["O", 0.3358, 0.6567, 0.6387], ["Ti", 0.2439, 0.5833, 0.7894], ["Ti", 0.0131, 0.3219, 0.9379], ["O", 0.6704, 0.6775, 0.8629], ["O", 0.6447, 0.969, 0.916], ["Ti", 0.9875, 0.8364, 0.9364], ["Y", 0.491, 0.3223, 0.6666], ["O", 0.8428, 0.6422, 0.7987], ["Ti", 0.0403, 0.8675, 0.6665], ["Y", 0.6509, 0.5957, 0.764], ["O", 0.0273, 0.4942, 0.9646], ["Y", 0.3038, 0.9278, 0.7561], ["O", 0.0855, 0.6195, 0.8579], ["Ti", 0.6983, 0.8523, 0.8917], ["O", 0.5042, 0.0056, 0.6419], ["O", 0.8929, 0.8788, 0.7583], ["O", 0.1005, 0.1579, 0.7961], ["O", 0.7147, 0.3926, 0.8637], ["O", 0.0262, 0.7007, 0.9143], ["O", 0.8305, 0.0003, 0.8703], ["O", 0.154, 0.8502, 0.6387], ["O", 0.3517, 0.67, 0.8248], ["O", 0.4527, 0.4126, 0.7533], ["Ti", 0.6212, 0.227, 0.8374], ["O", 0.2671, 0.9174, 0.8632], ["O", 0.6279, 0.7685, 0.7384], ["O", 0.6684, 0.3, 0.9637], ["O", 0.2714, 0.834, 0.8016], ["O", 0.9561, 0.7884, 0.8547], ["O", 0.1681, 0.0215, 0.6898], ["O", 0.6635, 0.267, 0.7995], ["O", 0.3259, 0.7857, 0.9168], ["O", 0.68, 0.9856, 0.692], ["O", 0.8021, 0.1031, 0.803], ["O", 0.4735, 0.495, 0.6394], ["O", 0.3293, 0.6762, 0.7544], ["O", 0.1639, 0.1362, 0.8522], ["Ti", 0.492, 0.8212, 0.9373], ["Ti", 0.8487, 0.5402, 0.664], ["O", 0.8366, 0.0744, 0.7512], ["O", 0.1099, 0.4922, 0.914], ["O", 0.1565, 0.4787, 0.6851], ["O", 0.5264, 0.9953, 0.9633], ["O", 0.5637, 0.8335, 0.8582], ["Ti", 0.9181, 0.0307, 0.7853], ["Ti", 0.3277, 0.5214, 0.6645], ["Ti", 0.6771, 0.1685, 0.9381], ["O", 0.0229, 0.9947, 0.9628], ["O", 0.6867, 0.8585, 0.6387], ["O", 0.4366, 0.6458, 0.6948], ["O", 0.338, 0.167, 0.6381], ["O", 0.5664, 0.1946, 0.6964], ["O", 0.8213, 0.8082, 0.9168], ["Ti", 0.7219, 0.0086, 0.84], ["O", 0.0643, 0.3391, 0.844], ["O", 0.9796, 0.4884, 0.6383], ["O", 0.3189, 0.1707, 0.9635], ["O", 0.696, 0.4872, 0.6902], ["Ti", 0.8227, 0.9958, 0.6625], ["Ti", 0.0852, 0.7626, 0.8749], ["Ti", 0.7367, 0.3633, 0.7154], ["O", 0.5659, 0.1924, 0.9103], ["O", 0.2618, 0.4227, 0.7928], ["O", 0.4507, 0.2059, 0.8568], ["O", 0.9835, 0.6969, 0.685]]}, "definitions": "The barrier for holes is the channel's valence edge less the insulator's, and that for electrons is the insulator's conduction edge less the channel's. By our own rule, the glass's valence edge passes over one filled level for every 20 anions, which in oxides usually puts it 0.2 to 0.7 eV under the highest, and with nitrogen can put it further. Its conduction edge passes over up to as many empty levels that are spread over fewer than ten atoms.", "run_times": ["r²SCAN and HSE06 on the channel's crystal (8 atoms): 8 s on 16 vCPUs (Intel Xeon).", "melt, quench and vibrations of the glass with PET-MAD, 6 runs (106 atoms): 1,101 to 1,842 s each on 4 vCPUs (AMD EPYC, Intel Xeon).", "r²SCAN relaxation of the glass in the DFT code, 6 runs (106 atoms): 194 to 820 s each on 16 vCPUs (Intel Xeon).", "levels of the glass in the DFT code, once with HSE06 and twice with dielectric-dependent PBE0, 6 runs (106 atoms): 251 to 844 s each on 16 vCPUs (AMD EPYC, Intel Xeon).", "melt and quench of the insulator on the channel with PET-MAD, 10 runs (286 atoms): 835 to 1,881 s each on 16 vCPUs (AMD EPYC, Intel Xeon).", "r²SCAN relaxation of the stack in the DFT code, 10 runs (382 atoms): 216 to 406 s each on 16 vCPUs (AMD EPYC, Intel Xeon)."]}